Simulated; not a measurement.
{"formula": "Nb3MoO8", "space_group": "Cm", "property": "Bader charges", "method": {"name": "r²SCAN+U (U = 2.7 eV on Mo), with Bader's analysis of the density", "program": "our DFT code", "known_error": "In our tests on over 100 crystals, our DFT code's and VASP's mean charges of an element differed by 0.01 e in the median, and by about 0.3 e at most, in perchlorates, where our DFT code's match a calculation with all the electrons."}, "notes": ["Sites are numbered by element in the order of the structure's list, and are given only where an element's atoms differ by 0.05 e or more.", "A Bader charge is not an oxidation state: in a salt it's usually smaller, and in an alloy it also counts how the atoms share the space.", "Our own script averages the atoms' charges, and gives any maximum of the density on a bond between two like atoms of a non-metal or metalloid to those atoms.", "Electrons between the atoms, as in an electride, count as an atom's unless the density has a maximum there.", "The remaining notes are on the crystal's structure and ground state.", "r²SCAN+U can choose the wrong magnetic order, or give one to a crystal that really has none."], "caution": "The crystal's structure or ground state is in some doubt; see the notes after the results.", "structure": {"cell": {"a": 12.443, "b": 4.058, "c": 6.793, "beta": 106.79}, "sites": [["Nb", "2a", 0, 0, 0], ["Nb", "2a", 0.1078, 0, 0.5848], ["Nb", "2a", 0.3168, 0, 0.0087], ["Mo", "2a", 0.4153, 0, 0.5948], ["O", "2a", 0.0632, 0, 0.2809], ["O", "2a", 0.1483, 0, 0.9224], ["O", "2a", 0.2627, 0, 0.6588], ["O", "2a", 0.3521, 0, 0.2836], ["O", "2a", 0.4751, 0, 0.9359], ["O", "2a", 0.5814, 0, 0.5797], ["O", "2a", 0.8274, 0, 0.9668], ["O", "2a", 0.9508, 0, 0.6474]], "relaxed_in": "r²SCAN+U (U = 2.7 eV on Mo)", "starting_structure": "a calculated one from the Alexandria database"}, "values": {"mean_charges_e": {"Nb": 2.59, "Mo": 2.03, "O": -1.23}, "charges_of_unlike_sites_e": {"Nb1": 2.5, "Nb2": 2.68, "Nb3": 2.59, "O1": -1.14, "O2": -1.24, "O3": -1.21, "O4": -1.11, "O5": -1.31, "O6": -1.23, "O7": -1.26, "O8": -1.31}, "mean_basin_volumes_Å3": {"Nb": 10.4, "Mo": 12.6, "O": 14.5}}, "ground_state": {"method": "r²SCAN+U", "program": "our DFT code", "energy_above_hull_meV_per_atom": 109, "magnetic_order": "antiferromagnetic"}, "notes_on_the_results": {"notes": ["The basins leave out 3% of the cell, where the density is under 0.001 electrons per bohr³.", "The remaining notes are on the crystal's structure and ground state.", "The lowest calculated mixture of competing phases rests on the fitted energy of Mo, with which that metal's compounds are usually off by 0.1 eV for each of its atoms, and seldom by over 0.3. Alloys and other metal-rich compounds of Mo are left out in r²SCAN+U, and one of them might lower the mixture.", "The crystal comes out as a metal with its U, which suits insulators: a U favours moments, and an order of charges or orbitals that would open a gap can be missed."]}, "run_times": {"this_property": ["Our DFT code, r²SCAN+U single point with Bader charges (24 atoms, 288 k-points, spin-polarised): 2.3 min on 16 vCPUs (Intel Xeon)."]}}